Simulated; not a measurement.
{"formula": "Ho3GaS6", "space_group": "Cmc2_1", "property": "relaxed structure and formation energy", "method": {"name": "r²SCAN", "program": "our DFT code", "known_error": "On compounds of trivalent lanthanides with 4f in the core in our tests, it missed measured volumes by 1.5% and five formation enthalpies by 0.1 eV per atom on average. Its competing phases and elements may have used any of our builds. Put on one zero, their energies agreed within 0.13 meV per atom in nine of ten, but about one magnetic run in fifty ended in another state."}, "notes": ["A learned potential took the relaxation's first steps, and DFT finished it. No distortion of lower symmetry was looked for, except any that an order of spins or orbitals brings, so the crystal may be unstable against one.", "The hull is built from a list of measured and predicted phases of these elements, in the same method. Most of those were relaxed by a learned potential and then loosely by DFT, which in a few left the potential's cell as it was.", "A label such as Ho1 counts that element's sites, in the structure's order.", "Our list of phases has no other structure of this formula, so none was compared.", "Ho is calculated as trivalent, with its 4f electrons held in the core, so their moment and levels are left out. Its PAW file is pslibrary's, regenerated with an added f projector that was set by agreement with VASP.", "Holding 4f in the core leaves false steps in formation energy from one lanthanide to the next. The energy above the hull mostly cancels these steps. A frozen 4f shell overstates the lanthanides' contraction. In our r²SCAN tests against measured cells, insulators' volumes were typically 2% too large with Pr or Nd and 1 to 2% too small with Dy to Tm, against 0.5% too large with Y, La or Lu.", "The gap in r²SCAN is usually too narrow, but the 4f levels that are left out, above all Pr's and Tb's, can really lie inside a wide gap, and make the real one narrower still."], "structure": {"cell": {"a": 10.622, "b": 13.193, "c": 6.415}, "sites": [["Ho", "4a", 0, 0.0978, 0], ["Ho", "8b", 0.1848, 0.4006, 0.0896], ["Ga", "4a", 0, 0.299, 0.626], ["S", "4a", 0, 0.2826, 0.275], ["S", "4a", 0, 0.4595, 0.7714], ["S", "8b", 0.1627, 0.0307, 0.2936], ["S", "8b", 0.1656, 0.2325, 0.8054]], "relaxed_in": "r²SCAN", "before_relaxation": {"source": "a calculated one from the Materials Project", "space_group": "Cmc2_1", "cell": {"a": 10.619, "b": 13.207, "c": 6.417}, "sites": [["Ho", "4a", 0, 0.0978, 0], ["Ho", "8b", 0.1851, 0.4006, 0.0896], ["Ga", "4a", 0, 0.2989, 0.6256], ["S", "4a", 0, 0.2829, 0.2745], ["S", "4a", 0, 0.4593, 0.7707], ["S", "8b", 0.1626, 0.0307, 0.2938], ["S", "8b", 0.1657, 0.2324, 0.805]]}}, "values": {"formation_energy_eV_per_atom": -2.017, "energy_above_hull_meV_per_atom": 0, "band_gap_eV": 2.49, "gap_is_direct": false, "least_direct_gap_eV": 2.51, "density_g_per_cm3": 5.59, "volume_Å3_per_atom": 22.47, "magnetic_order_without_4f_moments": "none", "dimensions_of_bonding": 3, "is_polar": true, "nearest_neighbours_Å": {"Ga–S": 2.26, "Ho–S": 2.66}, "neighbours": {"Ho1 and Ho2": "7 S at 2.66 to 3.01 Å", "Ga": "4 S (1 at 2.26, 2 at 2.28 and 1 at 2.31 Å) [GaS₄ tetrahedron, angles 99 to 119°]", "S1 and S4": "1 Ga at 2.26 to 2.28 Å and 3 Ho at 2.74 to 3.01 Å", "S2": "1 Ga at 2.31 Å and 4 Ho at 2.94 Å", "S3": "4 Ho (1 at 2.66, 2 at 2.70 and 1 at 2.76 Å)"}, "shortest_distances_of_other_pairs_Å": {"Ho–Ga": 3.58, "Ho–Ho": 3.93}, "lowest_mixture_of_other_formulas": [{"formula": "Ho2S3", "space_group": "Ia-3", "share_of_atoms": 0.75, "formation_energy_eV_per_atom": -2.411, "structure_is_by_analogy": true}, {"formula": "Ga2S3", "space_group": "Cc", "share_of_atoms": 0.25, "formation_energy_eV_per_atom": -0.813, "structure_is_from": "the Materials Project"}], "energy_above_that_mixture_meV_per_atom": -6}, "measured": ["Measured: band gap 3.03 eV (powder, optical absorption edge)."], "notes_on_the_results": {"notes": ["Through its 7 S, Ho1 shares edges with 8 Ho and 1 Ga, and corners with 2 Ho and 1 Ga. Through its 7 S, Ho2 shares a face with 1 Ho, edges with 5 Ho and 1 Ga, and corners with 5 Ho and 3 Ga. Through its 4 S, Ga shares edges with 3 Ho, and corners with 7 Ho.", "The formation energy is relative to hcp Ho (taken without spin, though weak 5d moments would lower that metal by about 20 meV per atom in r²SCAN with 4f frozen), α-Ga and orthorhombic S₈.", "The relaxed crystal is itself among the listed phases, one from the Materials Project, and the Materials Project or the COD lists a sample in its space group.", "No moments survive from a start with parallel spins.", "The band gap is indirect, from Γ to the zone-boundary point k = (0, 1, 0). The least direct gap lies at the zone-boundary point k = (0, 1, 0). Here k is in the reciprocal axes of the conventional cell."]}, "run_times": {"relaxation_and_ground_state": ["The learned potential PET-OMat, first guess at the structure, which DFT may not use (20 atoms): 8 s on 4 vCPUs (AMD EPYC).", "Our DFT code, r²SCAN single point, 2 runs (20 atoms): 45 s (90 k-points) and 46 s (24 k-points, spin-polarised) on 4 vCPUs (AMD EPYC).", "Our DFT code, r²SCAN relaxation (20 atoms, 24 k-points, 6 steps): 13 s on 16 vCPUs (AMD EPYC).", "Our DFT code, r²SCAN single point with band energies (20 atoms, 24 k-points, bands at 49 k-points): 20 s on 16 vCPUs (AMD EPYC).", "Our DFT code, r²SCAN single point with band energies (20 atoms, 24 k-points, bands at 15 k-points): 32 s on 4 vCPUs (AMD EPYC).", "Together these used 18 vCPU-minutes."]}}